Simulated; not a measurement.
{"formula": "La2CdO2Se2", "space_group": "P4_2/nmc", "property": "relaxed structure and formation energy", "method": {"name": "r²SCAN", "program": "dft", "known_error": "On compounds other than oxides and halides in our tests, it missed measured formation enthalpies by 0.06 eV per atom and volumes by 1.6% on average. Its competing phases and elements may have used any of our builds. Put on one zero, their energies agreed within 0.13 meV per atom in nine of ten, but about one magnetic run in fifty ended in another state."}, "notes": ["A learned potential took the relaxation's first steps, and DFT finished it. No distortion of lower symmetry was looked for, except any that an order of spins or orbitals brings, so the crystal may be unstable against one.", "The hull is built from a list of measured and predicted phases of these elements, in the same method. Most of those were relaxed by a learned potential and then loosely by DFT, which in a few left the potential's cell as it was.", "Our list of phases has no other structure of this formula, so none was compared.", "The relaxed crystal is itself among the listed phases, one from the Materials Project.", "The gap in r²SCAN is typically 20 to 30% too narrow, by our tests."], "values": {"formation_energy_eV_per_atom": -2.657, "energy_above_hull_meV_per_atom": 0, "cohesive_energy_eV_per_atom": 5.47, "band_gap_eV": 2.57, "gap_is_direct": true, "least_direct_gap_eV": 2.57, "density_g_per_cm3": 6.18, "volume_Å3_per_atom": 22.28, "magnetic_order": "none", "dimensions_of_bonding": 3, "is_polar": false, "nearest_neighbours_Å": {"La–O": 2.37, "Cd–Se": 2.67}, "neighbours": {"La": "4 O (2 at 2.37 and 2 at 2.39 Å) and 4 Se at 3.37 Å", "Cd": "4 Se at 2.67 Å [CdSe₄ tetrahedron, angles 99 to 115°]", "O": "4 La (2 at 2.37 and 2 at 2.39 Å)", "Se": "2 Cd at 2.67 Å (99° apart) and 4 La at 3.37 Å"}, "shortest_distances_of_other_pairs_Å": {"La–La": 3.78}, "lowest_mixture_of_other_formulas": [{"formula": "La2O2Se", "space_group": "P-3m1", "share_of_atoms": 0.714, "formation_energy_eV_per_atom": -3.395, "structure_is_from": "the Materials Project"}, {"formula": "CdSe", "space_group": "P6_3mc", "share_of_atoms": 0.286, "formation_energy_eV_per_atom": -0.765, "structure_is_from": "the Materials Project"}], "energy_above_that_mixture_meV_per_atom": -13}, "measured": ["Measured: band gap 3.3 eV (tetragonal, approximate).", "Measured: density 6.256 g/cm³ (tetragonal, calculated from X-ray cell).", "Measured: density 6.239 g/cm³ (tetragonal, calculated from lattice parameters).", "Measured: density 6.239 g/cm³ (tetragonal, calculated from X-ray cell)."], "structure": {"origin_choice": 2, "cell": {"a": 4.079, "c": 18.747}, "sites": [["La", "4d", 0.25, 0.25, 0.0654], ["Cd", "2a", 0.75, 0.25, 0.75], ["O", "4c", 0.75, 0.25, 0.5011], ["Se", "4d", 0.25, 0.25, 0.3422]], "relaxed_in": "r²SCAN", "before_relaxation": {"source": "a calculated one from the Materials Project", "space_group": "P4_2/nmc", "origin_choice": 2, "cell": {"a": 4.093, "c": 18.903}, "sites": [["La", "4d", 0.25, 0.25, 0.0645], ["Cd", "2a", 0.75, 0.25, 0.75], ["O", "4c", 0.75, 0.25, 0.5003], ["Se", "4d", 0.25, 0.25, 0.343]]}}, "notes_on_the_results": {"notes": ["Through its 4 O and 4 Se, La shares faces with 4 La, edges with 4 La and 2 Cd, and corners with 4 La and 4 Cd. Through its 4 Se, Cd shares edges with 4 La, and corners with 8 La and 4 Cd (Cd–Se–Cd 99°).", "The formation energy is relative to double hcp La, hcp Cd, O₂ molecules and trigonal Se.", "No moments survive from a start with parallel spins.", "The band gap is direct, at Γ."]}, "run_times": {"relaxation_and_ground_state": ["r²SCAN single point, 2 runs (14 atoms): 14 s (32 k-points, spin-polarised) and 16 s (128 k-points) on 4 vCPUs (Intel Xeon).", "r²SCAN relaxation (14 atoms, 32 k-points, 5 steps): 15 s on 4 vCPUs (Intel Xeon).", "r²SCAN single point with band energies, 2 runs (14 atoms, 32 k-points): 8 s (bands at 3 k-points) and 18 s (bands at 42 k-points) on 4 vCPUs.", "Together these used 4.7 vCPU-minutes."]}}